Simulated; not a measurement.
{"formula": "LaCuAu4Ga2", "space_group": "R-3m", "property": "optical response and colour of a metal", "method": {"name": "r²SCAN", "program": "dft", "known_error": "In our tests on 21 metals, its reflectance near 633 nm missed the measured one by 4 percentage points in the median, but by 19 to 28 in copper, TiN and AuAl₂, and in an earlier test by 38 in VN."}, "notes": ["The spectrum is that of independent particles, without local fields or spin–orbit coupling. The free electrons' damping isn't calculated, but taken as 0.1 eV. The transitions between bands are smeared by 0.1 eV, and their lifetimes, which would smooth peaks and dips, are left out.", "A reflectance is a flat surface's at normal incidence, and the colour is that of its mirror reflection in daylight. They and ε are means over polarisations. The film is free-standing and has that mean ε, and the sunlight is AM1.5G. The sphere is far smaller than the wavelength, and a value for a range is a mean over photon energy.", "r²SCAN puts the filled d bands of Au too high, so any transitions from them begin too low, in a true metal by some tenths of an eV. r²SCAN misplaces the f levels of La, so the transitions from or to them are unreliable.", "The lowest plasmon is taken as the first energy at which ε₁ rises through zero with an ε₂ under 2, or under 5 if that zero is sharp. The strongest peak of energy loss can lie far higher. Over 8 eV ε₁ often grazes zero, so the plasmon can be many eV wide, and another zero could have counted. Its energy hasn't been tested against measurement."], "structure": {"cell": {"a": 4.425, "c": 26.998}, "sites": [["La", "3a", 0, 0, 0], ["Cu", "3b", 0, 0, 0.5], ["Au", "6c", 0, 0, 0.137], ["Au", "6c", 0, 0, 0.4016], ["Ga", "6c", 0, 0, 0.2404]], "relaxed_in": "r²SCAN", "starting_structure": "a calculated one from the Alexandria database"}, "values": {"unscreened_plasma_energy_of_free_electrons_eV": 5.38, "least_unscreened_plasma_energy_over_polarisations_eV": 3.15, "polarisation_of_plasmon_and_onset": "across c", "lowest_plasmon_eV": 12.1, "interband_onset_eV": null, "reflectance_percent": {"450 nm": 52, "550 nm": 64, "633 nm": 69, "650 nm": 71}, "permittivity_at_633_nm": {"ε1": -11, "ε2": 15}, "interband_ε2": {"0.5 eV": 56, "0.75 eV": 48, "1 eV": 48, "1.25 eV": 35, "1.5 eV": 24, "2 eV": 14, "3 eV": 9.1, "5 eV": 7.2}, "plasmonic_quality_−ε1/ε2_at_633_nm": 0.72, "colour_CIELAB": {"L*": 83, "a*": -1, "b*": 9, "C*": 9}, "sunlight_absorbed_by_an_opaque_piece_percent": 32, "daylight_through_a_10_nm_film_percent": 27, "width_of_hyperbolic_range_eV": 0.0, "absorption_of_a_small_sphere_in_water_um2_per_um3": {"400 to 700 nm": 21, "700 to 1350 nm": 3.2}, "mean_interband_ε2_from_800_to_2500_nm": 41}, "ground_state": {"method": "r²SCAN", "program": "dft", "energy_above_hull_meV_per_atom": 70, "magnetic_order": "none"}, "notes_on_the_results": {"notes": ["The free electrons' plasma energy is 5.38 eV (6.2 across c and 3.1 along c). The plasmon is given for light polarised across c, where the crystal conducts best. With the transitions between bands, the lowest plasmon lies at 12.10 eV, where that polarisation's ε₁ rises through zero and ε₂, with the free electrons' part, is 1.3.", "For light polarised across c, the ε₂ of the transitions between bands is already over 1 at 0.3 eV, the lowest energy that is looked at, so no onset is given. A clear window, in which it stays under 1 just above the plasmon, is looked for only where the plasmon lies under 5 eV.", "At 633 nm, depending on the polarisation, it reflects 72% across c and 63% along c, a contrast of 8 points by the unrounded values.", "The absorption of a small sphere of it in water has no strong, clear peak between 0.5 and 5 eV, but rises to 71 μm² per μm³ by 5 eV. The sphere's plasmon needs ε₁ near −3.5 and a small ε₂.", "From 0.43 eV to 1.63 eV, ε₁ is negative for one polarisation and positive for another, and that is the widest of several such stretches. But to count as hyperbolic it has to be larger in size than ε₂ in both, and no such range is 0.05 eV wide. Within that stretch it comes nearest at 0.63 eV, where ε is −82 + 75i across c and 30 + 35i along c."]}, "run_times": {"this_property": ["r²SCAN single point with independent-particle optics (8 atoms, 400 k-points, 125 bands, k·p interpolation between the k-points): 1.8 min on 4 vCPUs (Intel Xeon)."]}}